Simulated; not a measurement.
{"formula": "SrZn2O3", "space_group": "Immm", "property": "phonon spectrum", "method": {"name": "harmonic phonons by finite displacements in r²SCAN", "program": "The DFT code for the forces and phonopy 4.13 for the interpolation, with our own scripts for the force constants and sums", "known_error": "In our tests of r²SCAN on insulators without moments, the highest optical frequency at Γ, without any longitudinal shift, was typically 1.3% from the measured one (91 crystals) and the entropy at 298 K 1.2% (62), with nine in ten within about 6 and 4%, but one soft polar mode was 30% too low."}, "notes": ["The force constants are from frozen waves at 12 distinct wavevectors, on a superlattice that is at least 10 Å across.", "The LO–TO splitting is from Born charges and ε∞ found by perturbation theory with r²SCAN.", "The optical frequencies at Γ are without the shift of the longitudinal modes.", "The sums over the modes are given whether or not the crystal survives to each temperature, and leave out anharmonicity and thermal expansion.", "An instability between the calculated wavevectors could be missed, as could a weak one to a uniform strain.", "The Debye temperature is that of a Debye spectrum with the same mean frequency, and can lie far from the usual one, which rests on the sound waves.", "The dispersion's lines are in the reciprocal axes of the conventional cell, and run from Γ up to the wave that doubles the primitive cell. A point with * is interpolated, which is least sure for the lowest branches, and can make a real mode imaginary. At ζ = 0 the longitudinal modes have their shift for that direction.", "Wavevectors q are in the reciprocal axes of the conventional cell.", "The remaining notes are on the crystal's structure and ground state.", "The gap of an oxide of Zn, Cd, In or tetravalent Sn in r²SCAN is often half the real one."], "values": {"has_imaginary_modes": false, "highest_frequency_cm-1": 647, "optical_frequencies_at_gamma_cm-1": [96, 124, 124, 156, 171, 184, 188, 252, 316, 325, 348, 383, 420, 473, 586], "highest_longitudinal_frequency_at_gamma_cm-1": 647, "frequencies_at_zone_boundary_cm-1": {"q = (0, 0, 1)": [65, 72, 85, 106, 113, 147, 159, 188, 189, 196, 225, 290, 326, 367, 415, 475, 490, 642], "q = (1/2, 1/2, 0)": [80, 112, 130, 141, 163, 170, 210, 225, 230, 232, 243, 286, 294, 358, 374, 487, 531, 594], "q = (1/2, 0, 1/2)": [81, 109, 127, 144, 150, 156, 196, 203, 242, 242, 302, 333, 356, 394, 404, 482, 487, 585], "q = (0, 1/2, 1/2)": [85, 109, 118, 119, 127, 130, 159, 186, 199, 228, 233, 335, 370, 377, 389, 445, 502, 613]}, "dispersion_cm-1": {"(ζ, 0, 0)": {"ζ = 0": [0, 0, 0, 96, 124, 156, 170, 171, 184, 188, 252, 325, 348, 383, 420, 473, 520, 586], "ζ = 1/4*": [62, 73, 120, 123, 149, 150, 170, 192, 211, 238, 253, 343, 349, 363, 451, 455, 514, 584], "ζ = 1/2": [81, 108, 127, 145, 150, 151, 195, 213, 236, 242, 303, 331, 357, 394, 404, 473, 497, 585], "ζ = 3/4*": [79, 90, 128, 133, 147, 174, 175, 195, 200, 237, 242, 315, 326, 415, 432, 454, 471, 611], "ζ = 1": [65, 72, 85, 106, 113, 147, 159, 188, 189, 196, 225, 290, 326, 367, 415, 475, 490, 642]}, "(0, ζ, 0)": {"ζ = 0": [0, 0, 0, 96, 124, 134, 156, 171, 184, 252, 302, 316, 348, 383, 420, 473, 508, 586], "ζ = 1/4*": [59, 70, 104, 104, 133, 140, 149, 151, 215, 241, 272, 333, 345, 408, 416, 437, 502, 594], "ζ = 1/2": [85, 109, 112, 117, 131, 139, 159, 181, 189, 212, 271, 312, 370, 377, 409, 436, 501, 612], "ζ = 3/4*": [80, 95, 96, 96, 122, 148, 157, 174, 204, 209, 246, 265, 342, 398, 403, 441, 510, 635], "ζ = 1": [65, 72, 85, 106, 113, 147, 159, 188, 189, 196, 225, 290, 326, 367, 415, 475, 490, 642]}, "(0, 0, ζ)": {"ζ = 0": [0, 0, 0, 96, 124, 124, 156, 184, 188, 199, 252, 316, 325, 383, 420, 473, 479, 647], "ζ = 1/4*": [21, 30, 52, 94, 123, 123, 157, 183, 192, 193, 250, 318, 321, 381, 419, 473, 481, 647], "ζ = 1/2": [40, 55, 88, 101, 119, 119, 158, 177, 184, 203, 241, 311, 321, 375, 418, 474, 484, 645], "ζ = 3/4*": [55, 75, 80, 112, 115, 140, 158, 168, 187, 217, 222, 297, 324, 369, 416, 475, 488, 643], "ζ = 1": [65, 72, 85, 106, 113, 147, 159, 188, 189, 196, 225, 290, 326, 367, 415, 475, 490, 642]}}, "density_of_states": {"bin_width_cm-1": 40, "percent_of_modes": [0, 3, 12, 16, 10, 14, 7, 4, 7, 6, 5, 4, 6, 1, 3, 3, 0]}, "mean_frequency_cm-1": 267, "mean_frequency_by_element_cm-1": {"Sr": 128, "Zn": 187, "O": 366}, "debye_temperature_of_the_mean_frequency_K": 511, "widest_gap_cm-1": 52, "branch_groups": [{"branches": 17, "range_cm-1": [0, 531], "kinetic_energy_percent": {"O": 47, "Zn": 35, "Sr": 18}}, {"branches": 1, "range_cm-1": [583, 647], "kinetic_energy_percent": {"O": 95}}], "zero_point_energy_meV_per_atom": 49.6, "vibrational_free_energy_meV_per_atom": {"50 K": 49, "100 K": 47, "200 K": 35, "298 K": 13, "600 K": -92, "1000 K": -288}, "vibrational_entropy_J_per_K_mol_atoms": {"50 K": 1.7, "100 K": 6.8, "200 K": 16.9, "298 K": 24.8, "600 K": 40.8, "1000 K": 53.2}, "isochoric_heat_capacity_J_per_K_mol_atoms": {"50 K": 4.1, "100 K": 10.9, "200 K": 18.2, "298 K": 21.3, "600 K": 23.9, "1000 K": 24.5}, "isochoric_specific_heat_at_298_K_J_per_g_K": 0.479, "mean_on_site_force_constant_N_per_m": {"Sr": 99, "Zn": 162, "O": 144}, "rms_displacement_along_one_axis_at_298_K_Å": {"Sr": 0.088, "Zn": 0.076, "O": 0.088}, "rms_displacement_along_one_axis_at_0_K_Å": {"Sr": 0.042, "Zn": 0.041, "O": 0.059}, "rms_displacement_by_axis_at_298_K_Å": {"Sr": {"a": 0.079, "b": 0.102, "c": 0.082}, "Zn": {"a": 0.081, "b": 0.077, "c": 0.069}, "O": {"a": 0.095, "b": 0.087, "c": 0.081}}}, "structure": {"cell": {"a": 3.322, "b": 4.261, "c": 10.433}, "sites": [["Sr", "2a", 0, 0, 0], ["Zn", "4i", 0, 0, 0.3119], ["O", "2c", 0.5, 0.5, 0], ["O", "4j", 0.5, 0, 0.1986]], "relaxed_in": "r²SCAN", "starting_structure": "a calculated one from the Open Quantum Materials Database"}, "ground_state": {"method": "r²SCAN", "program": "dft", "energy_above_hull_meV_per_atom": 33, "magnetic_order": "none"}, "notes_on_the_results": {"notes": ["The zone's boundary is listed only where a wave doubles the cell. The softest mode there has 63% of its kinetic energy on Sr and 30% on O, and moves the atoms mostly along a. O moves furthest.", "The remaining notes are on the crystal's structure and ground state.", "The crystal's relaxation began in space group Pmmn with 12 atoms in the primitive cell, and ended within 0.03 Å of the higher symmetry of space group Immm."]}, "run_times": {"this_property": ["r²SCAN single point, 9 runs (6 atoms, 512 k-points): 20 to 46 s each on 4 vCPUs, summing to 3.7 min.", "r²SCAN single point, 54 runs: from 10 s (12 atoms, 256 k-points) to 35 s (24 atoms, 128 k-points) on 16 vCPUs, summing to 17 min.", "r²SCAN DFPT permittivity and Born charges with their ground state (6 atoms, 200 k-points, further k-points of its own for the field's response): 23 s on 4 vCPUs (AMD EPYC).", "phonopy, phonon spectrum and thermal properties from given force constants (6 atoms): 3 s on 4 vCPUs (AMD EPYC).", "phonopy, phonon density of states from given force constants (6 atoms): 2 s on 4 vCPUs (AMD EPYC).", "phonopy, phonon dispersion from given force constants (6 atoms): 2 s on 4 vCPUs (AMD EPYC).", "Together these used 4.9 vCPU-hours."]}}